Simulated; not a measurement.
{"formula": "BaPtP", "space_group": "P2_1/c", "property": "electric field gradients and quadrupole couplings", "method": {"name": "r²SCAN+rVV10", "program": "dft", "known_error": "In our tests on 74 crystals, 83 quadrupole couplings of various elements lay typically 10% from the measured ones, and within 25% four times in five, though small ones can be far off."}, "notes": ["The gradients are for atoms at rest. Vzz is the tensor's principal value of largest size. A coupling is the size of eQVzz/h, for the isotope's tabulated quadrupole moment Q (Stone, IAEA, INDC(NDS)-0833, 2021).", "Spin–orbit coupling is left out, which can move the gradients at and beside Pt. In our tests it moved some heavy elements' by next to nothing, and Bi's in Bi₂Se₃ by over half."], "caution": "Some of these results are doubtful; see the notes after them.", "structure": {"cell": {"a": 6.251, "b": 7.673, "c": 7.802, "beta": 127.38}, "sites": [["Ba", "4e", 0.1364, 0.0267, 0.3229], ["Pt", "4e", 0.4985, 0.6251, 0.3766], ["P", "4e", 0.4015, 0.6734, 0.6241]], "relaxed_in": "r²SCAN+rVV10", "starting_structure": "a guess, made by putting other elements into another crystal's structure, and relaxing or resizing it with learned potentials"}, "values": {"sites": {"Ba": {"Vzz_1e21_V_per_m2": -5.0, "asymmetry": 0.36, "Vzz_axis": "at 18° to its shortest bond (to P)", "isotope": "137Ba", "quadrupole_coupling_size_MHz": 28.5, "highest_NQR_line_MHz": 14.6}, "Pt": {"Vzz_1e21_V_per_m2": null}, "P": {"Vzz_1e21_V_per_m2": -3.46, "asymmetry": 0.95}}}, "ground_state": {"method": "r²SCAN+rVV10", "program": "dft", "energy_above_hull_meV_per_atom": 20, "magnetic_order": "none"}, "notes_on_the_results": {"notes": ["In 10²¹ V/m², Vzz comes out as +35.6 (asymmetry 0.15) at Pt. That isn't given as a value, since it's what is left of large parts that cancel, on which our codes have disagreed.", "At P, a coarser mesh of k-points may change the gradient by up to a quarter, or by 0.04 × 10²¹ V/m² where it is small.", "Where the asymmetry is near 1, Vzz's sign and axis say little.", "The remaining notes are on the crystal's structure and ground state.", "The crystal lies 20 meV per atom above another structure of this formula, one from the Materials Project in space group P2_13.", "The ground state's bands, in r²SCAN+rVV10, touch or overlap only slightly, and that functional can close a real gap."]}, "run_times": {"this_property": ["r²SCAN+rVV10 single point with electric field gradients, 2 runs (12 atoms): 16 s (300 k-points) and 30 s (640 k-points) on 16 vCPUs (AMD EPYC)."]}}